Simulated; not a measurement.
{"formula": "SiO2", "space_group": "Fm-3m", "property": "relaxed structure and formation energy", "method": {"name": "r²SCAN", "program": "dft", "known_error": "On oxides and halides in our tests, it missed measured formation enthalpies by 0.07 eV per atom and volumes by 1% on average. Its competing phases and elements may have used any of our builds. Put on one zero, their energies agreed within 0.13 meV per atom in nine of ten, but about one magnetic run in fifty ended in another state."}, "notes": ["A learned potential took the relaxation's first steps, and DFT finished it. No distortion of lower symmetry was looked for, except any that an order of spins or orbitals brings, so the crystal may be unstable against one.", "The hull is built from a list of measured and predicted phases of these elements, in the same method. Most of those were relaxed by a learned potential and then loosely by DFT, which in a few left the potential's cell as it was.", "A label such as Si1 counts that element's sites, in the structure's order.", "The formation energy is relative to diamond Si and O₂ molecules.", "The gap in r²SCAN is typically 20 to 30% too narrow, by our tests."], "values": {"formation_energy_eV_per_atom": -2.997, "energy_above_hull_meV_per_atom": 25, "cohesive_energy_eV_per_atom": 6.45, "band_gap_eV": 6.31, "gap_is_direct": true, "least_direct_gap_eV": 6.31, "density_g_per_cm3": 1.59, "volume_Å3_per_atom": 20.88, "magnetic_order": "none", "dimensions_of_bonding": 3, "is_polar": false, "nearest_neighbours_Å": {"Si–O": 1.59}, "neighbours": {"Si1": "4 O at 1.60 Å [SiO₄ tetrahedron]", "Si2": "4 O (1 at 1.59 and 3 at 1.61 Å) [SiO₄ tetrahedron]", "O1": "2 Si at 1.59 and 1.60 Å (180° apart)", "O2": "2 Si at 1.61 Å (148° apart)"}, "shortest_distances_of_other_pairs_Å": {"Si–Si": 3.1}, "lowest_mixture_of_other_formulas": [{"formula": "Si6O13", "space_group": "C2/m", "share_of_atoms": 0.745, "formation_energy_eV_per_atom": -2.693, "structure_is_from": "the Materials Project"}, {"formula": "Si5O8", "space_group": "P1", "share_of_atoms": 0.255, "formation_energy_eV_per_atom": -2.453, "structure_is_from": "the Materials Project"}], "energy_above_that_mixture_meV_per_atom": -365}, "measured": ["Measured on SiO2 (quartz, P3121): band gap 9.0 eV (approximate).", "Measured on SiO2 (phase not stated): band gap 9.0 eV (300 K).", "Measured on SiO2 (phase not stated): band gap 9.1 eV (298 K).", "Measured on SiO2 (α-quartz, P3121): cohesive energy 1857 kJ/mol (298 K, atomisation enthalpy at 25 °C).", "Measured on SiO2 (phase not stated): cohesive energy 445.8 kcal/mol, or 6.444 eV per atom (crystalline).", "Measured on SiO2 (phase not stated): cohesive energy 6.43 eV per atom (heats of formation).", "Measured on SiO2 (amorphous, fused quartz): density 2200 kg/m³ (298 K).", "Measured on SiO2 (alpha, P3121): formation enthalpy -910.94 kJ/mol, or -3.1471 eV/atom (298 K).", "Measured on SiO2 (alpha, P3121): formation enthalpy -910.94 kJ/mol (298 K).", "Measured on SiO2 (α-quartz, P3121): formation enthalpy -911 kJ/mol (298 K).", "Measured on SiO2 (P42/mnm): optical gap 8.75 eV (single crystal, 290 K, optical absorption threshold).", "Measured on SiO2 (P3121): volume 12.62 Å³/atom (diffraction).", "Measured on SiO2 (P3121): volume 12.56 Å³/atom (diffraction)."], "structure": {"cell": {"a": 13.583}, "sites": [["Si", "8c", 0.25, 0.25, 0.25], ["Si", "32f", 0.1142, 0.1142, 0.1142], ["O", "32f", 0.1819, 0.1819, 0.1819], ["O", "48h", 0, 0.1375, 0.1375]], "relaxed_in": "r²SCAN", "before_relaxation": {"source": "a calculated one from the Alexandria database", "space_group": "Fm-3m", "cell": {"a": 13.69}, "sites": [["Si", "8c", 0.25, 0.25, 0.25], ["Si", "32f", 0.1143, 0.1143, 0.1143], ["O", "32f", 0.1819, 0.1819, 0.1819], ["O", "48h", 0, 0.1378, 0.1378]]}}, "notes_on_the_results": {"notes": ["Through its 4 O, each Si shares corners with 4 Si (Si–O–Si 148 to 180°).", "The crystal lies 25 meV per atom above another structure of this formula, a measured one (COD 9005017) in space group P3_221. That structure has a formation energy of −3.021 eV per atom and 12.6 Å³ per atom, and is listed with 9 atoms in its primitive cell. On its own mesh of k-points, that structure's gap is 6.6 eV in r²SCAN.", "No moments survive from a start with parallel spins.", "The band gap is direct, at Γ."]}, "run_times": {"relaxation_and_ground_state": ["The learned potential PET-MAD, first guess at the structure, which DFT may not use (30 atoms): 11 s on 4 vCPUs (AMD EPYC).", "r²SCAN single point, 2 runs (30 atoms): 10 s (16 k-points, spin-polarised) and 12 s (4×4×4 k-mesh) on 4 vCPUs (AMD EPYC).", "r²SCAN relaxation (30 atoms, 16 k-points, 4 steps): 9 s on 4 vCPUs (AMD EPYC).", "r²SCAN single point with band energies (30 atoms, 16 k-points, bands at 22 k-points): 9 s on 16 vCPUs (Intel Xeon).", "r²SCAN single point with band energies (30 atoms, 16 k-points, bands at 2 k-points): 6 s on 4 vCPUs (AMD EPYC).", "Together these used 5.6 vCPU-minutes."]}}